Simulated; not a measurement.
{"formula": "LiCu3TiSe4", "space_group": "P-43m", "property": "spin–orbit splittings at the band edges", "method": {"name": "r²SCAN with spin–orbit coupling", "program": "dft", "known_error": "In our tests on 11 semiconductors with no atom heavier than tellurium, r²SCAN's split-off energies were typically 5% under the measured ones (in Carrier and Wei, arXiv:cond-mat/0403409), while its gaps are usually too narrow, and its spin splittings have had only one test against measurement (Sakano et al., arXiv:1205.3005)."}, "notes": ["The bands, and so the gap, were made self-consistent with spin–orbit coupling, with no atom moved.", "The remaining notes are on the crystal's structure and ground state.", "r²SCAN puts Cu's and Ag's filled d levels too high, so such a compound's gap is typically 0.6 to 1.1 eV too narrow, and can close."], "values": {"r²SCAN_gap_without_the_coupling_eV": 1.47, "r²SCAN_gap_with_the_coupling_eV": 1.46, "valence_top_at": "R", "conduction_bottom_at": "X", "valence_split_off_energy_eV": 0.039, "valence_spin_splitting_meV": 0, "conduction_spin_splitting_meV": 0, "conduction_spin_splitting_coefficient_α_eV_Å": "under 0.05"}, "measured": ["Measured: band gap 1.86 eV (powder, diffuse reflectance)."], "structure": {"cell": {"a": 5.707}, "sites": [["Li", "1a", 0, 0, 0], ["Cu", "3c", 0, 0.5, 0.5], ["Ti", "1b", 0.5, 0.5, 0.5], ["Se", "4e", 0.2572, 0.2572, 0.2572]], "relaxed_in": "r²SCAN", "starting_structure": "a calculated one, made by putting other elements into a structure from the Materials Project or the Crystallography Open Database and relaxing it with the learned potential PET-OMat"}, "ground_state": {"method": "r²SCAN", "program": "dft", "energy_above_hull_meV_per_atom": 0, "magnetic_order": "none"}, "notes_on_the_results": {"notes": ["Without the coupling, the valence edge at R is a threefold level. With it, the edge there is fourfold, counting spins, and a twofold level lies 39 meV lower, which is the split-off energy.", "Without the coupling, the conduction edge isn't a threefold level that lies clear of the other bands, so it gets no split-off energy.", "Spins at the valence edge: the band's two branches lie within 1 meV of each other. At R the level is fourfold, or nearly, so no one linear coefficient describes it.", "Spins at the conduction edge: the band's two branches lie within 1 meV of each other. Near X they have no splitting that is linear in k, or one with a coefficient under 0.05 eV Å. The fit gives about 0.036, which is too small to be resolved here."]}, "run_times": {"this_property": ["r²SCAN+SOC single point with band energies (9 atoms, 54 k-points, with a search for the band edges over many further k-points): 23 s on 16 vCPUs (Intel Xeon)."]}}